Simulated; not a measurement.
{"formula": "CoRuIr2", "space_group": "I4/mmm", "property": "relaxed structure and formation energy", "method": {"name": "r²SCAN", "program": "dft", "known_error": "On magnetic metals in our tests, it missed measured formation enthalpies by 0.08 eV per atom and volumes by 2% on average. Its competing phases and elements may have used any of our builds. Put on one zero, their energies agreed within 0.13 meV per atom in nine of ten, but about one magnetic run in fifty ended in another state."}, "notes": ["A learned potential took the relaxation's first steps, and DFT finished it. No distortion of lower symmetry was looked for, except any that an order of spins or orbitals brings, so the crystal may be unstable against one.", "The values with spin–orbit coupling rest on a further run, with no atom moved and the spins started along c. All the others leave it out.", "The hull is built from a list of measured and predicted phases of these elements, in the same method. Most of those were relaxed by a learned potential and then loosely by DFT, which in a few left the potential's cell as it was.", "In our tests the cohesive energies of 22 transition metals missed by 0.4 eV per atom on average, and a compound carries its elements' errors in proportion.", "The states at the Fermi level are averaged over about 0.1 eV.", "The formation energy is relative to ferromagnetic fcc Co (lower in r²SCAN than its usual form), hcp Ru and fcc Ir.", "Our list of phases has no other structure of this formula, so none was compared.", "r²SCAN puts the magnetic metals Cr, Fe and Co too low in energy beside many of their compounds, so one that has been made can seem unstable, most of all where that element is among its competing phases. In our tests, the formation energies of CoSb, Co₂P, Zr₂Co, HfCo₂, FeGe, FeSi and Cr₃Si lay about 0.1 to 0.2 eV per atom above measured ones, but those of Pt's alloys with Cr or Fe (CrPt₃, FePt, FePt₃ and Fe₃Pt) lay about as far below.", "r²SCAN can give a metal moments that are too large, or that the real one lacks, and can choose the wrong order."], "caution": "Some of these results are doubtful; see the notes after them.", "values": {"formation_energy_eV_per_atom": 0.049, "energy_above_hull_meV_per_atom": 83, "cohesive_energy_eV_per_atom": 6.27, "band_gap_eV": 0.0, "states_at_fermi_level_per_eV_per_atom": 1.09, "unenhanced_sommerfeld_coefficient_mJ_per_K2_per_mol_of_atoms": 2.57, "density_g_per_cm3": 16.99, "volume_Å3_per_atom": 13.3, "magnetic_order": "ferromagnetic", "kind_of_order_is_decided_in_this_method": true, "net_moment_μB_per_formula_unit": 2.28, "formation_energy_with_spin_orbit_eV_per_atom": 0.042, "band_gap_with_spin_orbit_eV": 0.0, "states_at_fermi_level_with_spin_orbit_per_eV_per_atom": 1.1, "dimensions_of_bonding": 3, "is_polar": false, "nearest_neighbours_Å": {"Co–Ru": 2.66, "Ir–Ir": 2.66}, "neighbours": {"Co": "4 Ru at 2.66 Å and 8 Ir at 2.66 Å [cuboctahedron]", "Ru": "4 Co at 2.66 Å and 8 Ir at 2.66 Å [cuboctahedron]", "Ir": "4 Ir at 2.66 Å, 4 Co at 2.66 Å and 4 Ru at 2.66 Å [cuboctahedron]"}, "shortest_distances_of_other_pairs_Å": {"Co–Co": 3.76, "Ru–Ru": 3.76}, "lowest_mixture_of_other_formulas": [{"formula": "RuIr5", "space_group": "Cmmm", "share_of_atoms": 0.375, "formation_energy_eV_per_atom": -0.038, "structure_is_from": "Alexandria"}, {"formula": "RuIr", "space_group": "Pmma", "share_of_atoms": 0.375, "formation_energy_eV_per_atom": -0.052, "structure_is_from": "our own calculations"}, {"formula": "Co", "share_of_atoms": 0.25}], "energy_above_that_mixture_meV_per_atom": 83}, "structure": {"cell": {"a": 3.755, "c": 7.547}, "sites": [["Co", "2a", 0, 0, 0], ["Ru", "2b", 0, 0, 0.5], ["Ir", "4d", 0, 0.5, 0.25]], "relaxed_in": "r²SCAN", "before_relaxation": {"source": "a calculated one from the Alexandria database", "space_group": "I4/mmm", "cell": {"a": 3.772, "c": 7.591}, "sites": [["Co", "2a", 0, 0, 0], ["Ru", "2b", 0, 0, 0.5], ["Ir", "4d", 0, 0.5, 0.25]]}}, "notes_on_the_results": {"notes": ["A non-collinear magnetic order, of which none was calculated, is likely to be lower."]}, "run_times": {"relaxation_and_ground_state": ["The learned potential PET-OMat, first guess at the structure, which DFT may not use (4 atoms): 9 s on 4 vCPUs (AMD EPYC).", "r²SCAN single point, 8 runs: from 5 s (4 atoms, 600 k-points, light settings) to 23 s (8 atoms, 300 k-points, spin-polarised, light settings) on 4 vCPUs (Intel Xeon), summing to 99 s.", "r²SCAN single point, 5 runs (spin-polarised): from 15 s (16 atoms, 256 k-points, light settings) to 2.0 min (16 atoms, 1,200 k-points) on 16 vCPUs (Intel Xeon), summing to 4.2 min.", "r²SCAN relaxation (4 atoms, 800 k-points, spin-polarised, 5 steps): 30 s on 4 vCPUs (Intel Xeon).", "r²SCAN relaxation, 6 runs (spin-polarised): from 22 s (8 atoms, 384 k-points, 5 steps) to 1.8 min (8 atoms, 2,400 k-points, 4 steps) on 16 vCPUs (Intel Xeon), summing to 5.0 min.", "r²SCAN relaxation (16 atoms, 192 k-points, spin-polarised, 5 steps): 12 min on 16 vCPUs (Intel Xeon).", "r²SCAN single point, 2 runs (16 atoms, 440 k-points, spin-polarised): 7.1 to 10 min each on 16 vCPUs (Intel Xeon).", "r²SCAN single point with band energies (4 atoms, 4,800 k-points, bands at 336 k-points, spin-polarised): 9 s on 16 vCPUs (AMD EPYC).", "r²SCAN single point with density of states (4 atoms, 15×15×15 k-mesh, spin-polarised): 11 s on 16 vCPUs (Intel Xeon).", "r²SCAN+SOC single point with density of states (4 atoms, 15×15×15 k-mesh): 45 s on 16 vCPUs (Intel Xeon).", "Together these used 11 vCPU-hours."]}}